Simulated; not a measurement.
{"formula": "MnZn8", "space_group": "I4/mmm", "property": "magnetic ground state among collinear orders", "method": {"name": "r²SCAN", "program": "dft", "known_error": "On metals of V to Ni other than oxides and halides in our tests, it told rightly whether a magnet has a net moment or is an antiferromagnet in 82 of 96, made strong magnets' net moments 14% too large on average, and gave moments to 13 of 22 that have no magnetic order. Its competing phases and elements may have used one too. Put on one zero, their energies agreed within 0.13 meV per atom in nine of ten, but about one magnetic run in fifty ended in another state."}, "notes": ["The moments are spins alone, and a site's is that within a sphere whose radius is about 0.4 of its atom's shortest bond.", "Plain r²SCAN's moments in the antiferromagnetic metals that we tested were about right where the measured ones are large, but 1 to 2 μB too high where those are about 2 μB or less. Plain r²SCAN also gives moments, small or large, to many metals that have no magnetic order."], "caution": "Some of these results are doubtful; see the notes after them.", "values": {"magnetic_order": "antiferromagnetic", "kind_of_order_is_decided_in_this_method": true, "net_moment_μB_per_formula_unit": 0.0, "site_moments_μB": {"Mn": [3.65, -3.65]}, "list_of_orders": [{"order": "the ground state's order (spins opposed in half of the Mn–Mn pairs at 3.87 Å and 1/4 at 6.02 Å)", "energy_meV_per_magnetic_atom": -6.1}, {"order": "spins opposed in none of the Mn–Mn pairs at 3.87 Å and half at 6.02 Å", "energy_meV_per_magnetic_atom": -3.0}, {"order": "parallel spins", "energy_meV_per_magnetic_atom": 0}, {"order": "spins opposed in none of the Mn–Mn pairs at 3.87 Å and all at 6.02 Å", "energy_meV_per_magnetic_atom": 27}, {"order": "spins opposed in all of the Mn–Mn pairs at 3.87 Å and half at 6.02 Å", "energy_meV_per_magnetic_atom": 27}]}, "structure": {"cell": {"a": 8.109, "c": 3.85}, "sites": [["Mn", "2a", 0, 0, 0], ["Zn", "8h", 0.3327, 0.3327, 0], ["Zn", "8i", 0.3345, 0, 0]], "relaxed_in": "r²SCAN", "starting_structure": "a calculated one from the Alexandria database"}, "ground_state": {"method": "r²SCAN", "program": "dft", "energy_above_hull_meV_per_atom": 24}, "notes_on_the_results": {"notes": ["By their coarse meshes of k-points, the list's energies can be several meV off.", "Spins are opposed in half of the Mn–Mn pairs at 3.85 Å. The spins form (101) layers 3.5 Å apart, two up and two down.", "This is the lowest state found from five collinear starts. The list's distances and energies, per Mn, are from rougher runs with fewer k-points, on the structure relaxed from parallel spins. With the two compared states relaxed and with the full k-points, this state lies 16.0 meV per Mn below parallel spins.", "By our own fit to the orders' energies, the couplings compete. So a non-collinear order, which this search leaves out, is likely to be lower.", "In its magnetic order, a distortion strains the crystal by up to 0.7% and shifts atoms by up to 0.01 Å, which is averaged out in the structure that is given."]}}